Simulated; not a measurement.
{"formula": "Hf7TiO16", "space_group": "P1", "property": "point defect", "of": {"defect": "O vacancy", "site": ["O", "1a", 0.3646, 0.1249, 0.3001]}, "method": {"name": "DD-RSH-CAM supercell at one k-point, with the atoms held where r²SCAN left them after a search in PBEsol, and corrected for its size", "program": "VASP 6.6.1, with our DFT code for the band gap and the permittivities, and pydefect 0.10.1 for the correction", "known_error": "Seven anion vacancies' levels were 0.2 eV from measured ones on average."}, "notes": ["VASP then ran DD-RSH-CAM on three of the defect's structures and on the perfect cell, with the atoms held. Those are the states that were stable in r²SCAN or might become so, and the hybrid hasn't tested any other charge. The valence-band top is the perfect cell's highest level, moved by r²SCAN's step from its k-point to the true top, and the gap of 5.9 eV is DD-RSH-CAM's by our DFT code. These values leave out spin–orbit coupling, which hardly changes the ground state's gap. DD-RSH-CAM's share of exact exchange falls from 100% at short range to 20% at long range, which is the inverse of the crystal's electronic permittivity, and is half way between at 0.3 Å. Where a band edge is made of d levels whose shell isn't full, DD-RSH-CAM's gap can be far too wide: by 1 to 3 eV in the monoxides from MnO to NiO (Liu et al., 2020, J. Phys.: Condens. Matter 32, 015502). In our tests it is 0.7 eV too wide in TiO₂, whose shell is empty, and in LiCoO₂, whose cobalt has no moment, it is 6.5 eV where HSE06 gives 4.2.", "The remaining notes are on the crystal's structure and ground state.", "In a wide-gap oxide of Ti, V, Nb, Ta, Mo or W, the gap in r²SCAN is typically 0 to 15% below the measured edge of absorption, by our tests."], "caution": "Some of these results are doubtful; see the notes after them.", "values": {"host_band_gap_eV": 5.93, "stable_charges": [2, 1, 0], "further_charges_may_be_stable": true, "transition_levels": [{"charges": "+2/+1", "above_valence_band_eV": 4.26, "below_conduction_band_eV": 1.67}, {"charges": "+1/0", "above_valence_band_eV": 4.39, "below_conduction_band_eV": 1.54}]}, "structure": {"cell": {"a": 7.06, "b": 7.124, "c": 7.235, "alpha": 118.87, "beta": 119.17, "gamma": 90.49}, "sites": [["Hf", "1a", 0, 0, 0], ["Hf", "1a", 0.0075, 0.5163, 0.0634], ["Hf", "1a", 0.0269, 0.5351, 0.5632], ["Hf", "1a", 0.4781, 0.4805, 0.4979], ["Hf", "1a", 0.4913, 0.5043, 0.9958], ["Hf", "1a", 0.5164, 0.0303, 0.5565], ["Hf", "1a", 0.9709, 0.9864, 0.4948], ["Ti", "1a", 0.5167, 0.0335, 0.071], ["O", "1a", 0.0901, 0.3517, 0.2545], ["O", "1a", 0.1578, 0.5201, 0.8902], ["O", "1a", 0.1704, 0.915, 0.8098], ["O", "1a", 0.2937, 0.1664, 0.6597], ["O", "1a", 0.3516, 0.706, 0.3921], ["O", "1a", 0.3646, 0.1249, 0.3001], ["O", "1a", 0.3793, 0.6273, 0.7487], ["O", "1a", 0.4819, 0.3355, 0.1593], ["O", "1a", 0.5891, 0.8594, 0.2433], ["O", "1a", 0.6491, 0.0246, 0.9026], ["O", "1a", 0.6568, 0.4096, 0.7998], ["O", "1a", 0.8001, 0.6686, 0.6678], ["O", "1a", 0.8363, 0.2129, 0.3938], ["O", "1a", 0.8638, 0.6293, 0.3029], ["O", "1a", 0.8755, 0.1294, 0.7555], ["O", "1a", 0.9851, 0.8443, 0.1669]], "relaxed_in": "r²SCAN", "starting_structure": "an ordered model of a disordered alloy, made by putting other elements into a structure from the Materials Project or the Crystallography Open Database and relaxing it with the learned potential PET-OMat"}, "ground_state": {"method": "r²SCAN", "program": "our DFT code", "energy_above_hull_meV_per_atom": 38, "magnetic_order": "none"}, "notes_on_the_results": {"notes": ["Charges from +2 to 0 were calculated, in a supercell of 96 atoms whose images lie 10.1 Å apart. There, at one mean-value k-point, away from Γ, VASP relaxed eight defect structures with PBEsol, and then, with r²SCAN, the best at each charge that the defect held. A relaxation stops, often at its first step in the second functional, once it is predicted to gain under 4 meV more in the first or 8 meV in the second, and that gain is counted. One that runs out of steps may have up to 50 meV left. The size correction (after Kumagai and Oba) uses a static permittivity of 22 to 30 by axis. Of three sites it is on the one that is lowest at a charge of +2, by 0.27 and 0.45 eV in PBEsol. Its other charges were started only there, and on another site its levels may differ. Of the 16 sites that O has, only three were calculated.", "As the Fermi level rises through the gap, the defect's charge goes from +2 to +1, then 0. (+2/+1) lies 4.26 eV above the valence-band top and 1.67 eV below the conduction-band bottom. (+1/0) lies 4.39 eV above the valence-band top and 1.54 eV below the conduction-band bottom. No negative state was found to be stable in the gap.", "Counting from the valence-band top, the study from r²SCAN's energies, in HSE06's gap of 4.7 eV, has (+2/+1) at 3.51 eV; (+1/0) at 3.66 eV. That puts (+2/+1) 1.24 eV and (+1/0) 1.09 eV below HSE06's conduction-band bottom.", "At a charge of +2, its 3 nearest Hf (at first 2.08 to 2.19 Å away) move about 0.25 Å outwards, its nearest Ti (at first 2.24 Å away) moves about 0.1 Å outwards, and its 3 nearest O (at first 2.49 to 2.53 Å away) move about 0.2 Å inwards. At a charge of +1, with one unpaired electron and 48% of the atoms' spin on one Ti, its 3 nearest Hf (at first 2.08 to 2.19 Å away) move about 0.15 Å outwards, its nearest Ti (at first 2.24 Å away) moves by under 0.05 Å on average, and its 3 nearest O (at first 2.49 to 2.53 Å away) move about 0.1 Å inwards. At a charge of 0, its 3 nearest Hf (at first 2.08 to 2.19 Å away) move by under 0.05 Å on average, its nearest Ti (at first 2.24 Å away) moves about 0.1 Å inwards, and its 3 nearest O (at first 2.49 to 2.53 Å away) move about 0.05 Å inwards.", "No run was made at a negative charge, since the search stops where PBEsol shows no level of the defect's own for more electrons, so such a state isn't ruled out.", "The charge +1 is stable by only 0.06 eV, which is within this method's error, so it may not be stable at all."]}, "run_times": {"this_property": ["Our DFT code, r²SCAN DFPT permittivity and Born charges with their ground state (24 atoms, 48 k-points, further k-points of its own for the field's response): 34 s on 16 vCPUs (AMD EPYC).", "Our DFT code, RPA@r²SCAN dielectric matrix at one q-point with its ground state (24 atoms, 4 k-points, 1,100 empty bands, 150 eV screening cutoff): 74 s on 16 vCPUs (AMD EPYC).", "Our DFT code, DD-RSH-CAM single point (24 atoms, 3×3×3 k-mesh): 3.4 min on 16 vCPUs (AMD EPYC).", "Our DFT code, DD-RSH-CAM's screened stand-in single point with band energies (24 atoms, 3×3×3 k-mesh, bands at 2 k-points): 4.3 min on 16 vCPUs (AMD EPYC).", "Our DFT code, r²SCAN single point (24 atoms, 48 k-points): 14 s on 16 vCPUs (AMD EPYC).", "Our DFT code, HSE06 single point with band energies (24 atoms, 3×3×3 k-mesh, bands at 2 k-points): 3.2 min on 16 vCPUs (AMD EPYC).", "Our DFT code, r²SCAN single point with band energies (24 atoms, 4×4×4 k-mesh, bands at 4 k-points): 16 s on 16 vCPUs (AMD EPYC).", "Our DFT code, r²SCAN DFPT Γ-point phonons, permittivity and Born charges with their ground state (24 atoms, 48 k-points, further k-points of its own for the field's response): 3.3 min on 16 vCPUs (AMD EPYC).", "pydefect, finite-size charge corrections, 10 runs: 2 to 4 s each on 4 vCPUs (AMD EPYC), summing to 27 s.", "Its runs, timed or not, include those on the perfect crystal, and the semilocal search for the defect's structures."]}}